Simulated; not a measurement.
{"formula": "Ba3(PO4)2", "space_group": "R-3m", "property": "point defect", "of": {"defect": "O vacancy", "site": ["O", "18h", 0.1501, 0.8499, 0.5674]}, "method": {"name": "DD-RSH-CAM supercell at one k-point, with the atoms held where r²SCAN left them after a search in PBEsol, and corrected for its size", "program": "VASP 6.6.1, with our DFT code for the band gap and the permittivities, and pydefect 0.10.1 for the correction", "known_error": "Seven anion vacancies' levels were 0.2 eV from measured ones on average."}, "notes": ["Only the nearest neighbours are listed, so longer bonds may be left out.", "In our tests on nine oxides of Zn, Cd or main-group metals, DD-RSH-CAM's gap was always wider than the measured one, by 0.7 eV on average. So this gap may be too wide, and levels may lie nearer one edge or both than is given.", "The remaining notes are on the crystal's structure and ground state.", "The gap in r²SCAN is typically 20 to 30% too narrow, by our tests."], "caution": "Some of these results are doubtful; see the notes after them.", "structure": {"cell": {"a": 5.613, "c": 21.063}, "sites": [["Ba", "3a", 0, 0, 0], ["Ba", "6c", 0, 0, 0.2088], ["P", "6c", 0, 0, 0.4075], ["O", "6c", 0, 0, 0.3345], ["O", "18h", 0.1501, 0.8499, 0.5674]], "relaxed_in": "r²SCAN", "starting_structure": "a measured one from the Crystallography Open Database"}, "values": {"host_band_gap_eV": 9.05, "stable_charges": [2, 0], "further_charges_may_be_stable": true, "transition_levels": [{"charges": "+2/0", "above_valence_band_eV": 4.66, "below_conduction_band_eV": 4.39}]}, "ground_state": {"method": "r²SCAN", "program": "our DFT code", "energy_above_hull_meV_per_atom": 0, "magnetic_order": "none"}, "notes_on_the_results": {"notes": ["Charges from +2 to −4 were calculated, in a supercell of 52 atoms whose images lie 9.6 Å apart. There, at one mean-value k-point, away from Γ, VASP relaxed 17 defect structures with PBEsol, and then, with r²SCAN, the best at each charge that the defect held. A relaxation stops, often at its first step in the second functional, once it is predicted to gain under 4 meV more in the first or 8 meV in the second, and that gain is counted. One that runs out of steps may have up to 50 meV left. The size correction (after Kumagai and Oba) uses a static permittivity of 9.8 to 15.7 by axis. Of two sites it is on the one that is lowest at a charge of +2, by 0.76 eV in PBEsol. Its other charges were started only there, and on another site its levels may differ.", "VASP then ran DD-RSH-CAM on seven of the defect's structures and on the perfect cell, with the atoms held. Those are the states that were stable in r²SCAN or might become so, and the hybrid hasn't tested any other charge. The valence-band top is the perfect cell's highest level, moved by r²SCAN's step from its k-point to the true top, and the gap of 9.1 eV is DD-RSH-CAM's by our DFT code. DD-RSH-CAM's share of exact exchange falls from 100% at short range to 32% at long range, which is the inverse of the crystal's electronic permittivity, and is half way between at 0.3 Å.", "The study in r²SCAN has these doubts. A charge more negative than −2 would be unusual for this defect, and isn't counted. Whether a charge more negative than 0 is stable isn't known, since that turns on an energy that this method can't give. The hybrid ran only on its structures, so a level beside a charge of −4 isn't settled here either.", "As the Fermi level rises through the gap, the defect's charge seems to go from +2 to 0, then −4. (+2/0) lies 4.66 eV above the valence-band top and 4.39 eV below the conduction-band bottom. It takes more than one electron at once (negative U), and there the charge +1 lies 0.54 eV higher. (0/−4) isn't settled, and came out 7.84 eV above the valence-band top and 1.21 eV below the conduction-band bottom. It takes more than one electron at once (negative U), and there the charge −1 lies 0.40 eV higher, −2 lies 0.71 eV higher and −3 lies 0.85 eV higher.", "Counting from the valence-band top, the study from r²SCAN's energies, in HSE06's gap of 7.0 eV, has (+2/0) at 2.98 eV; (0/−4) at 6.31 eV. That puts (+2/0) 4.02 eV and (0/−4) 0.69 eV below HSE06's conduction-band bottom. Not all of that study's levels are settled.", "At a charge of +2, one O atom nearby moves 1.0 Å towards the site, and then has 2 P at 1.66 to 1.73 Å, while one other O atom moves 0.9 Å towards the site. At a charge of 0, its nearest P (at first 1.55 Å away) moves about 0.1 Å inwards. At a charge of −4, one O atom nearby moves 1.7 Å away from the site, and then has 1 P at 1.75 Å and 1 Ba at 2.54 Å.", "At a charge of −4, DD-RSH-CAM leaves a force of 2.0 eV/Å, net of any in the perfect cell, on an atom, so that state might gain up to some tenths of an eV by relaxing.", "At a charge of −4 the defect has more electrons than its kind usually holds. The extra electrons may be trapped on the host's atoms beside it, and no run shows whether they would be lower if trapped far away."]}, "run_times": {"this_property": ["Our DFT code, r²SCAN DFPT permittivity and Born charges with their ground state (13 atoms, 4×4×4 k-mesh, further k-points of its own for the field's response): 9 s on 16 vCPUs (AMD EPYC).", "Our DFT code, RPA@r²SCAN dielectric matrix at one q-point with its ground state (13 atoms, 4 k-points, 799 empty bands, 150 eV screening cutoff): 12 s on 16 vCPUs (AMD EPYC).", "Our DFT code, DD-RSH-CAM single point (13 atoms, 36 k-points): 22 s on 16 vCPUs (AMD EPYC).", "Our DFT code, DD-RSH-CAM's screened stand-in single point with band energies (13 atoms, 36 k-points, bands at 4 k-points): 52 s on 16 vCPUs (AMD EPYC).", "Our DFT code, r²SCAN single point (13 atoms, 4×4×4 k-mesh): 9 s on 4 vCPUs (AMD EPYC).", "Our DFT code, HSE06 single point with band energies (13 atoms, 36 k-points, bands at 4 k-points): 43 s on 16 vCPUs (AMD EPYC).", "Our DFT code, r²SCAN single point with band energies (13 atoms, 108 k-points, bands at 4 k-points): 7 s on 4 vCPUs (AMD EPYC).", "Our DFT code, r²SCAN DFPT Γ-point phonons, permittivity and Born charges with their ground state (13 atoms, 4×4×4 k-mesh, further k-points of its own for the field's response): 19 s on 16 vCPUs (AMD EPYC).", "pydefect, finite-size charge corrections, 26 runs: 2 to 4 s each on 4 vCPUs (AMD EPYC), summing to 63 s.", "Its runs, timed or not, include those on the perfect crystal, and the semilocal search for the defect's structures."]}}